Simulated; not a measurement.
{"what": "The least recoil energy that knocks MoF off a surface, as in sputtering and in the ion step of plasma atomic layer etching", "surface": "a monolayer of MoS₂, then modified (S replaced by F: 12 in the cell, or 8.6 per nm²)", "kick": "It's given to the group MoF, led by its Mo, with ligands that it shared with its neighbours, along the outward normal. All its atoms get the same velocity, whereas a real collision usually hits one. Of a recoil of the Mo alone, only 83% would be the motion of the group as a whole, so its threshold could be quite different.", "series": "Other records change the material, its ending, the modifier, its coverage, the kicked atoms or the angle.", "method": "Born–Oppenheimer molecular dynamics in plane-wave PAW DFT, with r²SCAN in VASP, a cutoff of 400 eV and no dipole correction. It has Γ alone, Gaussian smearing of 0.08 eV, whose free energy it follows, and the PAW files F, Mo and S.", "search": "The kicked atoms are given one common velocity, and the rest start still, at 0 K. Velocity Verlet moves them on VASP's forces, with no thermostat and a time step that keeps each move under about 0.1 Å. As bonds stretch, the electrons are solved again from spin-polarised starts, and a lower state is taken. A trial near the threshold then goes back to about where that state became the lower. The energy that it still gains is added to the outward motion of the kicked atoms and their ligands. A trial ends once the leading atom has turned back, or has come clear, with whatever it carries, by 2.5 Å more than the covalent radii's sum and at least 4 Å, or by 0.8 Å less once it's over the whole slab and pulled by under 0.2 eV/Å. One that does neither in 1.6 ps or 700 steps, or that nears the slab's next image, counts as not leaving. One that is clear counts as leaving if it has energy to spare. That is its kinetic energy along the normal, less the binding that remains and the numerical drift of the total energy, of which a hot molecule, or one with atoms that weren't kicked, is charged only its rise's share. The binding comes from the slab and the fragment calculated apart, each neutral and as it stands. Kicks are tried until one that takes it off and one that doesn't lie within 6%. That assumes that a stronger kick never does less, which can fail where the atom runs into others or can take them with it. Where that seemed likely, a weaker kick was tried too.", "limits": "This is one site and one direction, and counts only the first flight. What leaves is taken to be neutral, and the electrons stay in their lowest state that was found. Their total spin is free to change, which a real flight may be too quick for, and would then cost more. There are no vibrations, which would spread the threshold, and no spin–orbit coupling, which would lower it for a heavy open-shell atom. It isn't the ion energy at which sputtering begins, since an ion passes on only part of its energy, and that has to be turned outwards.", "check_against_measurements": "Three thresholds in r²SCAN were checked against electron-beam damage. A threshold's largest part is the energy to free an atom, which was checked by 24 elements' cohesive energies, without zero-point or spin–orbit terms. In r²SCAN those are a mean of 0.36 eV (6%) off, and the differences between elements 0.51 eV (25%), of which 94% have the right sign. The three thresholds meet the marks that were set beforehand, and those differences miss theirs, of 20%. Neither check has a surface of this sort, so it's unchecked.", "slab": "Mo₁₆F₁₂S₂₀, over 140 Å². The sheet has the bulk crystal's lattice, and hangs free. The modified layer is the lowest, in r²SCAN+rVV10 in our DFT code, of those that learned potentials proposed after 31,699 trial structures. A plasma leaves a layer that is less ordered, and often thicker. Its lattice is r²SCAN+rVV10's, from our DFT code. Its free atoms were relaxed in r²SCAN in VASP, to a largest force of 0.03 eV/Å.", "threshold_in_r²SCAN": {"eV": 10.5, "between_eV": [10.32, 10.65], "found": "as the middle of those two kicks, to within 1.6%", "the_Mo_leaves_just_above_it_as": "MoF₂"}, "the_kicked_atoms": {"about": "In r²SCAN, before the kick. Bonds are judged by distance, up to 1.25 times the covalent radii's sum, but none is counted between a compound's cations, and only one for an H on a non-metal. Bader's charges scatter by about 0.1 e between like atoms.", "kicked_mass_Da": 114.9, "depth_of_the_Mo_under_the_highest_atom_Å": 1.9, "bonds_to_the_rest_Å": {"Mo–S": [2.33, 2.35, 2.53], "Mo–F": [2.21, 2.24], "F–Mo": [2.21, 2.25]}, "bonds_within_the_group_Å": {"Mo–F": [2.18]}, "in_the_way": "Going straight, a kicked Mo would pass 1.88 Å from F 41. They're 2.21 Å apart at rest, and their covalent radii sum to 2.11. So it probably has to squeeze past, and the threshold may not be a measure of its bonds alone.", "Bader_charges_e": {"the_kicked_Mo": 1.32, "the_whole_group": 0.65, "mean_of_the_atoms_that_hold_it": {"F": -0.72, "Mo": 1.23, "S": -0.52}}, "the_slab's_gap_on_these_k_points_eV": 0.37}, "frozen_removal_energy": {"about": "The energy to take the kicked atoms far away with every atom frozen, theirs and the slab's, as single points on the r²SCAN structure. The slab and the free atoms are each neutral, and each the lowest that a few starting spins led to. The other methods start from r²SCAN's electronic states, and only rVV10 has long-range dispersion. Nothing relaxes, so it's more than a desorption energy.", "eV": {"r²SCAN": 9.6, "r²SCAN+rVV10": 9.99, "PBEsol": 10.86, "RPBE": 8.41, "HSE06": 8.93}, "the_methods": "agree that it costs energy", "spread_eV": 2.45, "spread_%_of_r²SCAN's": 25.6, "moments_in_r²SCAN_μB": {"free MoF": 5, "the slab that is left": 2.95}}, "trials_in_r²SCAN": [{"kick_eV": 7.038, "outcome": "the Mo turned back", "after_fs": 108, "steps_calculated": 47, "highest_rise_of_the_group's_centre_Å": 1.15, "gained_by_changes_of_spin_state_eV": 0.05, "drift_of_the_total_energy_%_of_the_kick": 0.3}, {"kick_eV": 9.086, "outcome": "the Mo turned back", "after_fs": 246, "steps_calculated": 88, "highest_rise_of_the_group's_centre_Å": 2.88, "gained_by_changes_of_spin_state_eV": 0.05, "drift_of_the_total_energy_%_of_the_kick": -0.9}, {"kick_eV": 10.32, "outcome": "the Mo turned back", "after_fs": 661, "steps_calculated": 217, "highest_rise_of_the_group's_centre_Å": 4.76, "gained_by_changes_of_spin_state_eV": 0.05, "drift_of_the_total_energy_%_of_the_kick": 1.6}, {"kick_eV": 10.65, "outcome": "MoF₂ leaves", "after_fs": 303, "steps_calculated": 107, "highest_rise_of_the_group's_centre_Å": 5.47, "kinetic_energy_along_the_normal_eV": 0.78, "binding_that_remains_eV": 0.15, "spare_eV": 0.64, "gained_by_changes_of_spin_state_eV": 0.05, "drift_of_the_total_energy_%_of_the_kick": -0.1}, {"kick_eV": 11.0, "outcome": "MoF₂ leaves", "after_fs": 272, "steps_calculated": 99, "highest_rise_of_the_group's_centre_Å": 5.61, "kinetic_energy_along_the_normal_eV": 1.32, "binding_that_remains_eV": 0.14, "spare_eV": 1.2, "gained_by_changes_of_spin_state_eV": 0.05, "drift_of_the_total_energy_%_of_the_kick": -0.3}, {"kick_eV": 11.73, "outcome": "MoF₂ leaves", "after_fs": 196, "steps_calculated": 79, "highest_rise_of_the_group's_centre_Å": 4.99, "kinetic_energy_along_the_normal_eV": 2.29, "binding_that_remains_eV": 0.23, "spare_eV": 2.05, "gained_by_changes_of_spin_state_eV": 0.05, "drift_of_the_total_energy_%_of_the_kick": 0.1}, {"kick_eV": 13.74, "outcome": "MoF₂ leaves", "after_fs": 179, "steps_calculated": 83, "highest_rise_of_the_group's_centre_Å": 5.29, "kinetic_energy_along_the_normal_eV": 2.86, "binding_that_remains_eV": 0.13, "spare_eV": 2.78, "gained_by_changes_of_spin_state_eV": 0.05, "drift_of_the_total_energy_%_of_the_kick": -0.5}], "the_slowest_flight_that_left": {"about": "In r²SCAN, after the kick of 10.65 eV. The rise, the kinetic energy and the pull are along the normal, for the centre of mass of the kicked atoms with any ligands that hung on them, less any that have broken away. Their moment is that within the PAW spheres, which hold only part of it.", "columns": ["fs", "rise_Å", "kinetic_energy_eV", "the_cell's_potential_energy_eV", "pull_back_eV_per_Å", "moment_μB"], "rows": [[14.28, 0.57, 7.42, 2.94, 8.59, 1.53], [31.21, 1.08, 4.23, 4.75, 2.21, 2.8], [50.66, 1.58, 3.72, 5.73, 0.3, 2.9], [69.76, 2.05, 3.57, 6.03, 0.61, 3.26], [89.37, 2.52, 3.11, 5.99, 1.33, 3.34], [112.15, 3.0, 2.37, 6.41, 1.41, 3.32], [140.5, 3.54, 1.9, 7.47, 1.44, 3.36], [172.87, 4.03, 0.87, 7.84, 1.87, 3.42], [215.37, 4.51, 0.81, 7.63, 0.58, 3.36], [260.43, 5.01, 0.81, 7.91, -0.27, 3.29]], "hardest_pull_eV_per_Å": 8.62, "at_a_rise_of_Å": 0.48, "as_MoF₂_comes_clear": {"angle_from_the_normal_deg": 21, "kinetic_energy_of_its_sideways_motion_eV": 0.12, "kinetic_energy_of_its_rotation_and_vibration_eV": 0.51, "kinetic_energy_of_the_slab_eV": 1.28, "largest_move_of_an_atom_of_the_slab_Å": 0.79}}, "tests_of_the_method": {"The frozen removal energy in r²SCAN on a shifted 2×2 mesh": {"eV": 9.34, "difference_eV": -0.26, "difference_%": -2.7}, "The frozen removal energy in r²SCAN with harder or semicore PAW files at 600 eV": {"eV": 9.47, "difference_eV": -0.13, "difference_%": -1.3}, "The whole search in PBEsol, on the slab relaxed in it at the same lattice": {"eV": 11.04, "difference_eV": 0.56, "difference_%": 5.3, "between_eV": [10.75, 11.34], "what_leaves_instead": "MoF₃"}, "The whole search in RPBE, on the slab relaxed in it at the same lattice": {"eV": 9.05, "difference_eV": -1.44, "difference_%": -13.7, "between_eV": [8.849, 9.245], "what_leaves_instead": "MoF₃"}}, "structure": {"about": "In Å, with atoms counted from 0.", "cell": [[12.693, 0.0, 0.0], [-6.346, 10.992, 0.0], [0.0, 0.0, 17.3]], "symbols": ["S", "S", "S", "S", "S", "S", "S", "S", "S", "S", "S", "S", "S", "S", "S", "S", "Mo", "Mo", "Mo", "Mo", "Mo", "Mo", "Mo", "Mo", "F", "F", "S", "S", "F", "F", "F", "F", "Mo", "Mo", "Mo", "Mo", "Mo", "Mo", "Mo", "Mo", "F", "F", "S", "S", "F", "F", "F", "F"], "positions": [[1.496, 0.893, 2.131], [0.071, 3.67, 1.919], [-1.682, 6.383, 2.121], [-3.119, 9.162, 1.918], [4.63, 0.981, 1.806], [3.206, 3.692, 2.27], [1.452, 6.48, 1.799], [0.022, 9.192, 2.267], [7.847, 0.89, 2.129], [6.418, 3.67, 1.923], [4.666, 6.381, 2.129], [3.231, 9.162, 1.92], [10.977, 0.985, 1.814], [9.546, 3.693, 2.273], [7.793, 6.481, 1.803], [6.365, 9.192, 2.277], [-0.38, 1.948, 3.462], [-1.271, 4.555, 3.619], [3.227, 1.609, 3.583], [1.399, 4.854, 3.472], [5.969, 1.941, 3.458], [5.076, 4.553, 3.625], [9.569, 1.609, 3.588], [7.743, 4.853, 3.477], [1.457, 2.707, 4.49], [-3.122, 5.602, 4.615], [6.421, 5.503, 5.358], [3.245, 0.001, 5.357], [6.388, 0.103, 4.612], [7.797, 2.69, 4.498], [-1.756, 2.826, 4.903], [4.603, 2.814, 4.903], [-3.557, 7.429, 3.455], [-4.45, 10.056, 3.624], [0.045, 7.105, 3.571], [-1.79, 10.337, 3.474], [2.79, 7.428, 3.455], [1.895, 10.053, 3.623], [6.39, 7.105, 3.58], [4.556, 10.339, 3.479], [-1.725, 8.199, 4.486], [-6.304, 11.107, 4.616], [3.241, 10.991, 5.361], [0.073, 5.503, 5.35], [3.217, 5.596, 4.616], [4.617, 8.192, 4.497], [-4.929, 8.316, 4.898], [1.409, 8.314, 4.892]], "held_atoms": [], "kicked_atoms": [16, 30], "direction_of_the_kick": [0, 0, 1], "moves_of_over_0.2_Å_by_the_end_of_the_trial_at_10.65_eV": {"S 0": [-0.07, -0.04, 0.43], "S 1": [-0.11, -0.02, 0.78], "S 2": [-0.02, 0.1, 0.2], "S 3": [0.0, 0.04, 0.26], "S 4": [-0.02, 0.02, 0.28], "S 5": [-0.07, -0.02, 0.48], "S 6": [-0.12, 0.1, 0.3], "S 7": [-0.02, 0.14, 0.24], "S 8": [0.08, -0.1, 0.23], "S 9": [-0.08, 0.0, 0.39], "S 10": [-0.07, -0.06, 0.49], "S 11": [0.01, -0.01, 0.44], "S 12": [0.11, 0.07, 0.56], "S 13": [-0.04, 0.08, 0.44], "S 14": [-0.11, -0.11, 0.34], "S 15": [-0.06, -0.09, 0.25], "Mo 16": [0.52, -0.09, 5.46], "Mo 17": [-0.08, 0.36, 0.35], "Mo 18": [-0.04, -0.1, 0.25], "Mo 19": [-0.01, 0.21, 0.37], "Mo 20": [0.03, -0.07, 0.31], "Mo 21": [-0.03, -0.09, 0.48], "Mo 22": [-0.14, -0.01, 0.22], "Mo 23": [-0.11, -0.05, 0.41], "F 24": [-1.73, 0.23, 2.93], "F 25": [-0.09, -0.06, 0.39], "S 26": [-0.01, 0.02, 0.43], "S 27": [-0.13, -0.04, 0.26], "F 28": [0.0, 0.05, 0.37], "F 29": [0.09, 0.03, 0.44], "F 30": [3.02, -1.53, 5.47], "F 31": [0.05, -0.19, 0.37], "Mo 33": [-0.04, -0.15, 0.28], "Mo 34": [-0.09, 0.19, 0.27], "Mo 35": [-0.02, 0.03, 0.3], "Mo 36": [-0.04, -0.05, 0.42], "Mo 37": [-0.02, 0.05, 0.37], "Mo 38": [0.02, 0.0, 0.39], "Mo 39": [0.03, 0.0, 0.35], "F 40": [-0.09, 0.05, 0.24], "F 41": [-0.1, -0.42, 0.43], "S 42": [0.06, 0.12, 0.31], "S 43": [0.0, 0.28, 0.34], "F 44": [-0.05, -0.01, 0.44], "F 45": [0.01, 0.05, 0.45], "F 46": [0.21, -0.18, 0.35], "F 47": [-0.12, 0.08, 0.39]}}, "run_times": ["r²SCAN relaxation in VASP (48 atoms): 2,919 s on 16 vCPUs (AMD EPYC).", "single point in VASP (r²SCAN), 10 runs (45 to 48 atoms): 74 to 1,225 s each on 16 vCPUs (AMD EPYC, Intel Xeon).", "single points of a free atom or molecule in VASP, in several spin states (r²SCAN), 6 runs (2 to 3 atoms): 273 to 854 s each on 16 vCPUs (AMD EPYC, Intel Xeon).", "a leg of a r²SCAN trajectory in VASP, 22 runs (48 atoms): 519 to 5,323 s each on 16 vCPUs (AMD EPYC, Intel Xeon).", "PBEsol relaxation in VASP (48 atoms): 251 s on 16 vCPUs (AMD EPYC).", "a leg of a PBEsol trajectory in VASP, 10 runs (48 atoms): 256 to 4,568 s each on 16 vCPUs (AMD EPYC, Intel Xeon).", "single point in VASP (PBEsol), 3 runs (44 to 45 atoms): 137 to 225 s each on 16 vCPUs (AMD EPYC, Intel Xeon).", "single points of a free atom or molecule in VASP, in several spin states (PBEsol), 3 runs (3 to 4 atoms): 153 to 192 s each on 16 vCPUs (AMD EPYC).", "RPBE relaxation in VASP (48 atoms): 195 s on 16 vCPUs (AMD EPYC).", "a leg of a RPBE trajectory in VASP, 8 runs (48 atoms): 2,182 to 4,567 s each on 16 vCPUs (AMD EPYC, Intel Xeon).", "single point in VASP (RPBE), 3 runs (44 to 45 atoms): 174 to 369 s each on 16 vCPUs (AMD EPYC, Intel Xeon).", "single points of a free atom or molecule in VASP, in several spin states (RPBE), 3 runs (3 to 4 atoms): 150 to 306 s each on 16 vCPUs (AMD EPYC).", "single points in VASP (r²SCAN, r²SCAN+rVV10, PBEsol, RPBE), 2 runs (46 to 48 atoms): 192 to 315 s each on 16 vCPUs (AMD EPYC).", "single points of a free atom or molecule in VASP, in several spin states (r²SCAN, r²SCAN+rVV10, PBEsol, RPBE) (2 atoms): 328 s on 16 vCPUs (AMD EPYC).", "r²SCAN single point in VASP, with Bader's charges by critic2 (48 atoms): 110 s on 16 vCPUs (AMD EPYC).", "single points in VASP (r²SCAN, HSE06), 2 runs (46 to 48 atoms): 377 to 1,107 s each on 16 vCPUs (AMD EPYC).", "single points of a free atom or molecule in VASP, in several spin states (r²SCAN, HSE06) (2 atoms): 312 s on 16 vCPUs (Intel Xeon)."]}